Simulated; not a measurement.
{"formula": "VN", "space_group": "Fm-3m", "property": "sound speeds, the Debye temperature, and rough estimates of the thermal conductivity", "method": {"name": "Christoffel's equation for sound, starting from the crystal as relaxed in rVV10", "program": "VASP 6.6.1", "run_in": "rVV10", "by_quantity": ["Debye temperature, longitudinal speed of sound, transverse speed of sound: rVV10, from the elastic constants"], "in_general": "The elastic constants, from strained cells in the ground state's own method, give the speeds and the Debye temperature. Cahill's model gives the conductivity of a glass, and Slack's formula a rough one for the crystal, with no scattering calculated and the anharmonicity guessed from Poisson's ratio. In our test on 51 measured crystals, with r²SCAN's elastic constants, Slack's was typically off by a factor of 2.6, either way. The ground state's own program gives the stresses. Our own scripts fit the elastic constants to them, and apply the published formulas."}, "structure": {"cell": {"a": 4.157}, "sites": [["V", "4a", 0, 0, 0], ["N", "4b", 0.5, 0.5, 0.5]], "relaxed_in": "rVV10", "starting_structure": "a measured one from the Crystallography Open Database"}, "values": {"longitudinal_sound_speed_of_a_polycrystal_in_km/s": 8.79, "shear_sound_speed_of_a_polycrystal_in_km/s": 4.85, "Debye_mean_of_the_sound_speeds_in_km/s": 5.38, "highest_sound_speed_in_any_direction_in_km/s": 9.32, "lowest_sound_speed_in_any_direction_in_km/s": 4.43, "acoustic_impedance_of_a_polycrystal_in_MRayl": 52.8, "Debye_temperature_from_the_elastic_constants_in_K": 771, "least_lattice_thermal_conductivity_at_300_K_by_Cahill's_model_in_W/(m_K)": 1.63, "lattice_thermal_conductivity_at_300_K_by_Slack's_formula_in_W/(m_K)": null}, "notes_on_the_results": {"notes": ["Sound, from the elastic constants by VASP's rVV10: in a polycrystal 8.79 km/s lengthwise and 4.85 in shear, from a bulk modulus of 275 GPa, a shear modulus of 141 GPa and a density of 6.01 g/cm³. Its acoustic impedance is 52.8 MRayl.", "The three waves' speeds in km/s are 9.32, 4.43 and 4.43 along a. Over all directions they range from 4.43 to 9.32.", "Debye temperature: 771 K, from a mean speed of 5.38 km/s, which is over the single crystal's directions and weights the slowest waves most.", "Cahill's model gives 1.63 W/(m K) at 300 K for the conductivity that its lattice would have as a glass, which is roughly the least that it could have.", "In rVV10 it is a metal, whose electrons carry and scatter heat, so Slack's estimate is left out."]}, "run_times": {"this_calculation": ["The learned potential PET-OMat, finite-difference Hessian to precondition DFT's relaxation, 6 runs (4 atoms): 1 s each on 4 vCPUs (AMD EPYC), summing to 6 s.", "VASP, rVV10 relaxation in a fixed cell for the elastic constants, 6 runs (4 atoms, 11,250 k-points, spin-polarised, 1 step): 4.3 to 60 min each on 16 vCPUs, summing to 2.5 h.", "Together these used 40 vCPU-hours."]}}